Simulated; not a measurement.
{"film": "Mo", "face": "Mo(110)", "precursor": "MoOF4", "co_reactants": ["(CH3)2NNH2"], "about": "A calculated cycle of thermal atomic layer deposition (ALD), in growth on one face of the film itself, so it says nothing of nucleation on another material. Its values are calculated, and use a measurement only where they say so. The precursor and the process may never have been tried, and volatility wasn't calculated. * marks an adsorbed species, (g) a gas and (s) a solid. Formulas show which atoms are joined, and no multiple bonds.", "caveat": "In rev-vdW-DF2's tests of this slab with Cl, CO and an adatom, a finer k-mesh than the energies' moved an energy of adsorption by up to 0.03 eV (1.5%), a wider cell (where the site was the same) by 0.02 eV (0.8%), and more held layers by 0.02 eV (0.9%), where the percentages are of those energies' mean size.", "series": ["Thermal ALD on Mo(110) with (CH3)2NNH2, in which the metal's precursor changes", "Thermal ALD on Mo(110) from MoOF4, in which the co-reactant changes", "Thermal ALD from MoOF4 and (CH3)2NNH2, in which the film or its face changes"], "conditions": "MoOF4 at 10 Pa for 2 s, then (CH3)2NNH2 at 100 Pa for 10 s, each followed by 5 s in vacuum.", "method": {"slab": "The slab was cut from the crystal at rev-vdW-DF2's lattice (a = 3.149 Å), and is 6.7 Å thick, with its lowest 50% of atoms held.", "dft": "Plane-wave PAW DFT in our DFT code. Each adsorbed fragment and each step was calculated alone on a slab about 11 to 14 Å wide. Learned potentials proposed poses and paths, and rev-vdW-DF2 gave the structures and the adsorbates' harmonic vibrations. r²SCAN+rVV10, optB88-vdW and RPBE are single points on those. optB88-vdW is close kin to rev-vdW-DF2, so their agreement shows little. RPBE has no dispersion, and can leave a molecule unbound on those structures, which acts as a false barrier to its landing, so its kinetics means little for bulky precursors.", "network": "The steps were listed by rule: the loss of each ligand, the scissions of small fragments, chosen transfers of H and of ligands, and the ways to volatile products. A step outside that list may be faster. A metal complex or silane that any of our cycles doses is taken only in the pose in which it lands, even where a step makes it on the face. Some have a form that is lower by 0.2 to about 2 eV, so such a step can be far too slow. A larger ligand breaks down only by the one or two routes that a rough search with the learned potential PET-MAD found easiest, and takes H in one order. That choice matters: for one Ru precursor, adding other cycles' carbon fragments cut the growth 7 to 600 times, and the precursor's own deposition thousands of times.", "rates": "Harmonic transition-state theory, on the adsorbates' own modes less a saddle's lowest, with those under 50 cm⁻¹ raised to that, and ideal gases with their full entropy. There's no tunnelling, and equivalent paths count once. Diffusion and a molecule's landing in its adsorbed state are assumed to have no barrier. An atom joins or leaves a solid, with no barrier, as a bare adatom. On a flat face a lone one usually lies well above the solid, so the last ligand may leave more easily at a real step or island. A metal atom can also do so with one of the face's O, as at a kink, and in a further run with one halogen. Either can give etching, which may or may not be real. Where DFT's layers of a compound film's own elements, or of Al or Zn, gather into islands, atoms also pass straight between those and the solids, which can speed etching as well as growth, though a step's values are a lone adatom's. Other atoms first have to leave theirs.", "simulation": "Our own mean-field rate equations, with 15 sites a nm² and nothing fitted to measurements, ran from the clean face for up to 100 cycles. Residues can go on building up for thousands, so even a growth that isn't marked as still changing may later fall, or stop. By-products never return, one with a metal, Si or B but no C or H leaves no faster than its vapour pressure in that functional allows (where it isn't also a reactant, and the calculated solids and 100 Pa of O2 can make it up; RPBE's is often many powers of ten above the others', and can give false etching), and the face keeps its structure. In a cycle, residues stay on top and block the face, and a solid that their chemical potentials favour is only noted. The precursor was also run by itself, on the steps that all its cycles on this face share, and once more with its metal's carbides, nitrides, oxides and phosphides free to grow and one atomic layer of the film within reach. Any carbon of its own can also become graphite, with no barrier, in a third such run, and in no other. In those three its own O, and its N except on a nitride, are crowded as its other fragments are. No other solid has a surface of its own, so the model can miss the growth of an oxide that ends a real window. The cycles ended sooner only where they repeated exactly, or were very slow to integrate. Any others are marked as still changing if their deposit varied by over 5% plus 0.005 atoms a nm² in the last 30, unless they swing. A swing's mean can depend on the time steps. Bare foreign adatoms that are under 1e-20 a site name no solid, unless the face also holds islands of them, or bare carbon chains.", "crowding": "A fragment's binding weakens as in DFT's layers of it, or of one with the same two or more atoms other than H, and steeply beyond the densest, which a small cell can make too sharp for a large ligand. Any other, and NH3, is raised by the layer's spreading pressure times its van der Waals footprint, and if it's volatile by at most its binding. Any attraction in DFT's layers is left out, unless single atoms gather into islands. A gas with a calculated vapour pressure counts as volatile above 1e-4 Pa, a sharp switch that can itself start or stop the growth. Only this cycle's own layers lend their curves, so another cycle on this face may crowd the same fragment differently. A molecule that may lie on top of the layer takes almost no room, so one that evaporates slowly can pile up past a layer. A metal complex's saddle is raised as its reactants are, and any other by the mean of its two sides. There are no hydrogen bonds between unlike species, so NH3 and H2O are hindered too much. In 5678 of our rev-vdW-DF2 calculations of a fragment or a saddle in a layer of another, made after this rule was chosen, the mean rise was 0.52 eV, and 0.80 eV by this rule, whose mean error was 0.50 eV (77% of the rises' mean size). 40% of those layers were of O, CO, Cl or F, and 75% on pure metals. A full layer can jam, since a step's products need their whole size in it, which can give a false lack of growth. Growth can be very sensitive to those sizes: making one residue 7% smaller cut one cycle's a hundredfold, and giving fragments that differ only in H their own sizes, in place of one, moved some onsets by over 200 K, in several functionals alike. The model also assumes that H crowds only H, that bare metal atoms crowd only each other, that a co-reactant's own O, N, halogen, Si, B, Al or Zn species crowd only each other (but for O beside a halide or oxide precursor), and that all the rest crowd each other. In DFT's layers those groups do crowd each other. The assumption stands in for a real layer's defects and for reactions on top of it, so the groups' amounts can add up to more than a real face holds. One further run has a single group. Where a layer was calculated in two cells, and its lone fragment binds more strongly in the wider one than in the narrower, that gain is left out, as is any smaller repulsion."}, "checks_against_measurements": ["This model missed our pass mark against published processes (70% of each outcome right, and temperatures within 50 K, better than guessing their median and 75% in order). So did an earlier version, whose cases guided its changes. It ran at its own doses, on flat faces, and is fitted to no case, but wasn't built blind to any. Growth counted, self-limited or not, at any temperature that the paper tried, unless one foreign solid stayed favoured. The figures are rev-vdW-DF2's. Its new cases are too few for a pass. Of 6 processes that grew the metal, it grew it in 3, but all of those are just old cases with one more dose. In 6 that grew an oxide or a nitride, it grew no metal, but nothing else either. For 7 precursors, its temperatures of decomposition were a mean 219 K from the published ones (42% of the absolute temperature; +162 K with its sign), or 120 K (23%; +40 K) if their carbon can become graphite, against 85 K for guessing their median. Many of the published ones are only upper bounds, and one is disputed. On the old cases, which are no test of the changes, it grew the metal in 19 of the 24 that did (RPBE in 4, and rev-vdW-DF2 in 2 if every adsorbate crowds every other), and wrongly in 3 of the 11 that didn't. It was off by 78 K (16%; +58 K) in 18 lowest reported temperatures of growth, against 47 K for guessing, and by 267 K (50%; +255 K) in 8 of decomposition, or 126 K (24%; +37 K) with graphite, against 86 K. Temperatures outside 50 to 650 °C count as those ends, and without graphite 9 of the 15 precursors didn't decompose below 650 °C. Most of the processes that grew the metal burn the ligands of Ru, Rh or Ir, and none confirms the model's growth from a chloride, or of a silicide or an aluminide.", "Against the tabulated enthalpies of 26 whole reactions of 12 precursors (halides, carbonyls and RuO₄), for each molecule of precursor, the mean absolute error was 1.57 eV (47% of the mean size) in rev-vdW-DF2, 1.59 (47%) in r²SCAN+rVV10, 1.94 (57%) in optB88-vdW and 1.76 (52%) in RPBE. Every one was too far uphill in every method, so the methods' spread doesn't show this error. VASP repeated three of them in all but RPBE, and was a further 0.05 to 0.36 eV uphill (2% to 13% of the error). In rev-vdW-DF2, 93 differences between them of over 0.3 eV (5.1 on average) were 15% off, and 95% had the right sign. So rev-vdW-DF2 missed our pass mark (0.5 eV and 15%). For 3 that burn two precursors' ligands, the mean absolute error was 5.53 eV (8.9% of the mean size) in rev-vdW-DF2, 4.46 (7.1%) in r²SCAN+rVV10, 5.67 (9.1%) in optB88-vdW and 4.88 (7.8%) in RPBE. So rev-vdW-DF2 missed our pass mark (the same).", "Against 15 barriers of small molecules on Ru, Rh, Ir and NiAl, derived from measurements (three are those of functionals that match molecular beams, one of them RPBE), the mean absolute error was 0.41 eV (46% of the mean size) in rev-vdW-DF2, 0.50 (55%) in r²SCAN+rVV10, 0.35 (39%) in optB88-vdW and 0.16 (18%) in RPBE. On average rev-vdW-DF2 put the 7 from the gas 0.56 eV (77%) too low, the 5 splittings on the surface 0.29 eV (31%) too low and the 3 recombinations 0.28 eV (22%) too high. In rev-vdW-DF2, 29 differences between them of over 0.2 eV (0.87 on average) were 58% off, and 86% had the right sign. So rev-vdW-DF2 missed our pass mark (0.2 eV and 25%, with differences under 50% off and 85% right in sign). RPBE met it. Trends between faces are barely tested. No measured case had a halogen, a precursor or a large ligand, or was on Mo or a silicide.", "Against 9 binding energies of H, O and small molecules on Ru, Rh and Ir, derived from measurements, the mean absolute error was 0.33 eV (29% of the mean size) in rev-vdW-DF2, 0.49 (43%) in r²SCAN+rVV10, 0.33 (29%) in optB88-vdW and 0.29 (25%) in RPBE. In rev-vdW-DF2, all of them were too strong. RPBE's error is mostly that of NH₃ and two alkanes, which it binds too weakly or not at all. In rev-vdW-DF2, 7 differences between them of over 0.2 eV (0.61 on average) were 25% off, and 100% had the right sign. So rev-vdW-DF2 missed our pass mark (0.2 eV and 25%, with differences under 50% off and 85% right in sign). Trends between faces are barely tested. No measured case had a halogen, a precursor or a large ligand, or was on Mo or a compound."], "this_network": {"fragments": 93, "steps": {"with a saddle": 173, "with no saddle on their lowest proposed path": 3, "with an estimated top": 4, "dropped, since a fragment of theirs falls apart by itself": 1}, "layers": 17}, "how_steps_are_given": "Each functional's list is the reaction energy and the barrier (electronic, in eV), and log10 of the rate constant per second at 200, 300 and 400 °C. All are for the bare face, and count from reactants that lie apart, so crowding changes them. A rate is the constant times each reactant's coverage, and a landing's is for one site at its dose's pressure. The bonds and the prefactor are rev-vdW-DF2's, and the prefactor goes with the electronic barrier at 300 °C. The lists of fastest steps rank only scissions, chosen transfers and desorption, and not additions or most other reverse steps, which may be faster.", "cycle": {"simulation": "rev-vdW-DF2's at 400 °C", "outcome": "no growth of Mo, with solid MoO2 favoured", "route": "A closed route for one unit of film, which doesn't run at any useful rate. It's pieced together from the commonest steps in any of that simulation's cycles, with a preference for taking up a co-reactant and for ordinary by-products.", "net": {"reaction": "MoOF4(g) + 1/2 (CH3)2NNH2(g) → Mo(s) + CO(g) + 1/2 N2(g) + 4 HF(g)", "electronic energy, and free energy at 200, 300 and 400 °C with each gas at 1 bar, in eV": {"rev-vdW-DF2": [3.15, 0.23, -0.33, -0.89], "r²SCAN+rVV10": [3.44, 0.52, -0.04, -0.6], "optB88-vdW": [3.37, 0.45, -0.11, -0.67], "RPBE": [2.83, -0.09, -0.65, -1.21]}, "agreement": "The functionals agree on the sign at 300 °C, where they differ by up to 0.61 eV, or 216% of its mean size.", "by_other_methods": {"about": "Enthalpy at 298 K, partly from measurement. The gases and the solid's free atoms are in each method, in Gaussians, with rev-vdW-DF2's vibrations. The atoms condense by their elements' measured enthalpies of sublimation (CRC Handbook, 2000), and a compound forms from its elements in rev-vdW-DF2. It has no spin–orbit coupling, whose lowering of a heavy atom would put deposition further downhill. No rate or simulation uses it. Against the tabulated enthalpies of 12 reductions of gaseous halides and oxides by H₂, the mean absolute error was 0.46 eV (20% of the mean size) in ωB97M-V, 0.55 (23%) in ωB97M(2) and 0.35 (15%) in CCSD(T). So ωB97M-V missed our pass mark (0.5 eV and 15%). On the 26 reactions by which the slabs' methods were checked, the mean absolute error was 0.72 eV (21% of the mean size) in ωB97M-V, 0.85 (25%) in ωB97M(2) and 0.32 (9.4%) in CCSD(T). On the 3 that burn ligands, the mean absolute error was 1.68 eV (2.7% of the mean size) in ωB97M-V, 1.68 (2.7%) in ωB97M(2) and 0.32 (2.1%) in CCSD(T) (on the 1 that gave a value). No scored case had Rh or Ir.", "enthalpy_at_25_°C_eV": {"CCSD(T)": 0.42, "ωB97M-V": 0.66, "ωB97M(2)": 1.16}}}, "doses": [{"dose": "MoOF4", "sum": "MoOF4(g) → Mo(s) + 4 F* + O*", "steps": [{"step": "MoOF4(g) → MoOF4*", "rev-vdW-DF2": [-3.61, 0.0, 3.8, 3.7, 3.7], "r²SCAN+rVV10": [-4.19, 0.0, 3.8, 3.7, 3.7], "optB88-vdW": [-3.7, 0.0, 3.8, 3.7, 3.7], "RPBE": [-2.01, 0.0, 3.8, 3.7, 3.7]}, {"step": "MoOF4* → MoOF3* + F*, with no saddle by assumption", "note": "Many starts of MoOF4* fell apart as they relaxed on the learned potential PET-MAD, so the simulation lets it split and rejoin with no saddle, beside any path that has one. DFT didn't test that.", "reaction_energy_eV": {"rev-vdW-DF2": -0.59, "r²SCAN+rVV10": -0.57, "optB88-vdW": -0.61, "RPBE": -0.79}}, {"step": "MoOF3* → MoOF2* + F*", "rev-vdW-DF2": [-0.16, 0.44, 8.0, 8.8, 9.4], "r²SCAN+rVV10": [-0.23, 0.38, 8.7, 9.4, 9.9], "optB88-vdW": [-0.16, 0.41, 8.3, 9.1, 9.6], "RPBE": [0.0, 0.64, 5.9, 7.0, 7.9], "bonds_at_the_saddle": "Mo–F 2.38 Å", "log10_prefactor": 12.7}, {"step": "MoOF2* → MoOF* + F*", "rev-vdW-DF2": [-0.32, 0.49, 7.6, 8.5, 9.1], "r²SCAN+rVV10": [-0.36, 0.48, 7.7, 8.6, 9.2], "optB88-vdW": [-0.32, 0.47, 7.8, 8.6, 9.2], "RPBE": [-0.27, 0.53, 7.1, 8.1, 8.8], "bonds_at_the_saddle": "Mo–F 2.51 Å", "log10_prefactor": 12.8}, {"step": "MoOF* → MoF* + O*", "rev-vdW-DF2": [-0.1, 0.67, 5.5, 6.8, 7.6], "r²SCAN+rVV10": [-0.15, 0.67, 5.6, 6.8, 7.7], "optB88-vdW": [-0.11, 0.65, 5.8, 7.0, 7.9], "RPBE": [-0.21, 0.56, 6.7, 7.7, 8.5], "bonds_at_the_saddle": "Mo–O 3.62 Å", "log10_prefactor": 12.7}, {"step": "MoF* → Mo* + F*", "rev-vdW-DF2": [0.16, 0.58, 6.5, 7.6, 8.3], "r²SCAN+rVV10": [0.12, 0.62, 6.1, 7.2, 8.0], "optB88-vdW": [0.13, 0.55, 6.8, 7.8, 8.5], "RPBE": [0.41, 0.72, 5.0, 6.3, 7.3], "bonds_at_the_saddle": "Mo–F 2.80 Å", "log10_prefactor": 12.7}, {"step": "Mo* → Mo(s)", "reaction_energy_eV": {"rev-vdW-DF2": -1.12, "r²SCAN+rVV10": -1.18, "optB88-vdW": -1.03, "RPBE": -0.99}}]}, {"dose": "(CH3)2NNH2", "sum": "1/2 (CH3)2NNH2(g) + 4 F* + O* → CO(g) + 1/2 N2(g) + 4 HF(g)", "steps": [{"step": "(CH3)2NNH2(g) → (CH3)2NNH2*", "times": "1/2", "rev-vdW-DF2": [-1.78, 0.0, 5.0, 5.0, 4.9], "r²SCAN+rVV10": [-1.97, 0.0, 5.0, 5.0, 4.9], "optB88-vdW": [-1.8, 0.0, 5.0, 5.0, 4.9], "RPBE": [-0.61, 0.0, 5.0, 4.8, 4.2]}, {"step": "(CH3)2NNH2* → N(CH3)2* + NH2*", "times": "1/2", "rev-vdW-DF2": [-2.32, 0.34, 10.8, 11.3, 11.7], "r²SCAN+rVV10": [-2.42, 0.45, 9.6, 10.3, 10.8], "optB88-vdW": [-2.35, 0.29, 11.3, 11.7, 12.0], "RPBE": [-2.22, 0.32, 10.9, 11.4, 11.8], "bonds_at_the_saddle": "N–N 1.84 Å", "log10_prefactor": 14.3}, {"step": "N(CH3)2* → CH3NCH2* + H*", "times": "1/2", "rev-vdW-DF2": [-0.8, 0.67, 7.1, 8.1, 8.8], "r²SCAN+rVV10": [-0.91, 0.65, 7.3, 8.3, 8.9], "optB88-vdW": [-0.7, 0.78, 5.9, 7.1, 8.0], "RPBE": [-0.68, 0.76, 6.1, 7.3, 8.1], "bonds_at_the_saddle": "C–H 1.40 Å", "log10_prefactor": 14.0}, {"step": "CH3NCH2* → CH3NCH* + H*", "times": "1/2", "rev-vdW-DF2": [-0.65, 0.35, 10.7, 11.2, 11.5], "r²SCAN+rVV10": [-0.75, 0.35, 10.7, 11.2, 11.5], "optB88-vdW": [-0.62, 0.38, 10.4, 10.9, 11.3], "RPBE": [-0.59, 0.38, 10.4, 10.9, 11.3], "bonds_at_the_saddle": "C–H 1.55 Å", "log10_prefactor": 14.3}, {"step": "CH3NCH* → CH3N* + CH*", "times": "1/2", "rev-vdW-DF2": [-1.0, 0.79, 5.2, 6.6, 7.6], "r²SCAN+rVV10": [-1.09, 0.85, 4.6, 6.1, 7.2], "optB88-vdW": [-1.04, 0.75, 5.6, 7.0, 7.9], "RPBE": [-1.05, 0.79, 5.2, 6.6, 7.6], "bonds_at_the_saddle": "C–N 1.96 Å", "log10_prefactor": 13.5}, {"step": "CH3N* → CH2N* + H*", "times": "1/2", "rev-vdW-DF2": [-0.17, 0.48, 8.4, 9.0, 9.5], "r²SCAN+rVV10": [-0.22, 0.47, 8.4, 9.0, 9.5], "optB88-vdW": [-0.12, 0.54, 7.6, 8.4, 9.0], "RPBE": [-0.05, 0.58, 7.2, 8.1, 8.7], "bonds_at_the_saddle": "C–H 1.56 Å", "log10_prefactor": 13.2}, {"step": "CH2N* → HCN* + H*", "times": "1/2", "rev-vdW-DF2": [-0.71, 0.38, 10.4, 10.9, 11.2], "r²SCAN+rVV10": [-0.86, 0.31, 11.2, 11.5, 11.8], "optB88-vdW": [-0.62, 0.48, 9.3, 10.0, 10.5], "RPBE": [-0.59, 0.49, 9.3, 9.9, 10.4], "bonds_at_the_saddle": "C–H 1.35 Å", "log10_prefactor": 14.2}, {"step": "HCN* → CH* + N*", "times": "1/2", "rev-vdW-DF2": [-0.62, 1.02, 2.8, 4.7, 6.0], "r²SCAN+rVV10": [-0.73, 1.05, 2.5, 4.4, 5.7], "optB88-vdW": [-0.67, 1.0, 3.1, 4.9, 6.1], "RPBE": [-0.67, 1.0, 3.0, 4.8, 6.1], "bonds_at_the_saddle": "C–N 1.87 Å", "log10_prefactor": 13.6}, {"step": "NH2* → NH* + H*", "times": "1/2", "rev-vdW-DF2": [-0.92, 0.52, 9.3, 10.0, 10.5], "r²SCAN+rVV10": [-1.03, 0.5, 9.5, 10.1, 10.6], "optB88-vdW": [-0.89, 0.59, 8.5, 9.3, 9.9], "RPBE": [-0.81, 0.62, 8.2, 9.1, 9.7], "bonds_at_the_saddle": "N–H 1.27 Å", "log10_prefactor": 14.5}, {"step": "CH* → C* + H*", "rev-vdW-DF2": [-0.01, 1.11, 2.3, 4.2, 5.5], "r²SCAN+rVV10": [-0.03, 1.18, 1.5, 3.5, 4.9], "optB88-vdW": [0.04, 1.17, 1.6, 3.6, 5.0], "RPBE": [0.16, 1.24, 0.9, 3.0, 4.5], "bonds_at_the_saddle": "C–H 1.53 Å", "log10_prefactor": 13.9}, {"step": "NH* → H* + N*", "times": "1/2", "rev-vdW-DF2": [-0.2, 1.16, 2.6, 4.5, 5.9], "r²SCAN+rVV10": [-0.25, 1.21, 2.1, 4.1, 5.5], "optB88-vdW": [-0.2, 1.22, 2.0, 4.0, 5.4], "RPBE": [-0.2, 1.19, 2.4, 4.3, 5.7], "bonds_at_the_saddle": "N–H 1.30 Å", "log10_prefactor": 14.8}, {"step": "C* + O* → CO*", "rev-vdW-DF2": [1.73, 2.56, -13.8, -9.0, -5.7], "r²SCAN+rVV10": [1.88, 2.79, -16.1, -11.0, -7.4], "optB88-vdW": [1.71, 2.54, -13.5, -8.8, -5.5], "RPBE": [1.4, 2.42, -12.3, -7.8, -4.7], "bonds_at_the_saddle": "C–O 1.88 Å", "log10_prefactor": 13.5}, {"step": "CO* → CO(g)", "rev-vdW-DF2": [1.97, 1.97, -4.7, -1.1, 1.4], "r²SCAN+rVV10": [2.17, 2.17, -6.7, -2.8, -0.1], "optB88-vdW": [1.91, 1.91, -4.0, -0.5, 1.8], "RPBE": [1.45, 1.45, 0.9, 3.5, 5.3], "log10_prefactor": 16.2}, {"step": "F* + H* → HF*", "times": "4", "rev-vdW-DF2": [1.68, 1.78, -4.8, -1.6, 0.7], "r²SCAN+rVV10": [1.88, 1.99, -7.1, -3.4, -0.9], "optB88-vdW": [1.73, 1.84, -5.5, -2.2, 0.2], "RPBE": [1.46, 1.62, -3.2, -0.2, 1.9], "bonds_at_the_saddle": "F–H 1.16 Å", "log10_prefactor": 14.1}, {"step": "HF* → HF(g)", "times": "4", "rev-vdW-DF2": [0.32, 0.32, 10.9, 11.4, 11.7], "r²SCAN+rVV10": [0.41, 0.41, 9.9, 10.6, 11.0], "optB88-vdW": [0.32, 0.32, 10.8, 11.3, 11.6], "RPBE": [0.05, 0.05, 13.0, 13.1, 13.1], "log10_prefactor": 14.2}, {"step": "2 N* → N2*", "times": "1/2", "rev-vdW-DF2": [1.97, 2.59, -13.7, -8.9, -5.6], "r²SCAN+rVV10": [2.1, 2.78, -15.8, -10.7, -7.0], "optB88-vdW": [2.07, 2.63, -14.1, -9.3, -5.8], "RPBE": [2.01, 2.6, -13.8, -9.0, -5.6], "bonds_at_the_saddle": "N–N 1.82 Å", "log10_prefactor": 13.8}, {"step": "N2* → N2(g)", "times": "1/2", "rev-vdW-DF2": [1.61, 1.61, -0.6, 2.4, 4.4], "r²SCAN+rVV10": [1.8, 1.8, -2.6, 0.7, 3.0], "optB88-vdW": [1.5, 1.5, 0.6, 3.3, 5.2], "RPBE": [0.78, 0.78, 8.3, 9.7, 10.6], "log10_prefactor": 16.5}]}]}, "competing_reactions": {"fastest_steps_of_each_reactant_and_ligand": {"MoOF4*": [{"step": "MoOF4* → MoOF3* + F*, with no saddle by assumption", "values": "as above"}, {"step": "MoOF4* → MoF4* + O*", "rev-vdW-DF2": [-0.93, 0.13, 11.3, 11.6, 11.8], "r²SCAN+rVV10": [-0.98, 0.12, 11.4, 11.6, 11.8], "optB88-vdW": [-0.93, 0.12, 11.5, 11.7, 11.8], "RPBE": [-0.93, 0.1, 11.7, 11.9, 12.0], "bonds_at_the_saddle": "Mo–O 2.60 Å", "log10_prefactor": 12.7}, {"step": "MoOF4* → MoOF3* + F*", "rev-vdW-DF2": [-0.59, 0.18, 10.6, 10.9, 11.2], "r²SCAN+rVV10": [-0.57, 0.09, 11.5, 11.7, 11.8], "optB88-vdW": [-0.61, 0.17, 10.7, 11.0, 11.2], "RPBE": [-0.79, 0.37, 8.5, 9.2, 9.7], "bonds_at_the_saddle": "Mo–F 2.42 Å", "log10_prefactor": 12.5}, {"step": "MoOF4* → MoOF4(g)", "rev-vdW-DF2": [3.61, 3.61, -20.1, -13.5, -8.9], "r²SCAN+rVV10": [4.19, 4.19, -26.3, -18.6, -13.3], "optB88-vdW": [3.7, 3.7, -21.1, -14.4, -9.7], "RPBE": [2.01, 2.01, -3.1, 0.5, 3.0], "log10_prefactor": 18.2}], "(CH3)2NNH2*": [{"step": "(CH3)2NNH2* → N(CH3)2* + NH2*", "values": "as above"}, {"step": "(CH3)2NNH2* → CH3N(CH2)NH2* + H*", "rev-vdW-DF2": [-0.79, 0.5, 8.8, 9.4, 9.9], "r²SCAN+rVV10": [-0.89, 0.52, 8.5, 9.3, 9.8], "optB88-vdW": [-0.68, 0.58, 7.9, 8.7, 9.3], "RPBE": [-0.56, 0.63, 7.3, 8.2, 8.9], "bonds_at_the_saddle": "C–H 1.43 Å", "log10_prefactor": 13.8}, {"step": "(CH3)2NNH2* → (CH3)2NNH2(g)", "rev-vdW-DF2": [1.78, 1.78, -0.2, 3.0, 5.1], "r²SCAN+rVV10": [1.97, 1.97, -2.2, 1.3, 3.7], "optB88-vdW": [1.8, 1.8, -0.4, 2.7, 4.9], "RPBE": [0.61, 0.61, 12.3, 13.1, 13.1], "log10_prefactor": 18.6}]}, "the_precursor_alone": {"about": "One dose and purge of the precursor on the clean face at 400 °C, in rev-vdW-DF2's simulation.", "gases_given_off_less_taken_up_per_nm2": {"MoOF4(g)": -6.8, "MoF5(g)": 2.8, "MoO2F2(g)": 0.8, "MoOF3(g)": 0.39, "MoF4(g)": 0.15}, "left_on_each_nm2": {"F*": 9.5, "O*": 4.8}, "doubt": "For its gases to leave at 400 °C, the model's crowding has to weaken their binding: MoF5's by at least 1.3 eV, MoO2F2's by at least 1.5 eV and MoOF3's by at least 1.5 eV. On a real face they may stay, or react in another way.", "one_of_its_routes": "MoOF4(g) → 1/5 Mo(s) + 4/5 MoF5(g) + O*", "steps": [{"step": "MoOF4(g) → MoOF4*", "values": "as above"}, {"step": "MoOF4* → MoF4* + O*", "times": "4/5", "values": "as above"}, {"step": "MoOF4* → MoOF3* + F*, with no saddle by assumption", "times": "1/5", "values": "as above"}, {"step": "MoOF3* → MoF3* + O*", "times": "1/5", "rev-vdW-DF2": [-0.43, 0.38, 8.9, 9.6, 10.1], "r²SCAN+rVV10": [-0.48, 0.34, 9.3, 9.9, 10.3], "optB88-vdW": [-0.42, 0.37, 9.0, 9.6, 10.1], "RPBE": [-0.37, 0.45, 8.1, 8.9, 9.5], "bonds_at_the_saddle": "Mo–O 2.86 Å", "log10_prefactor": 12.9}, {"step": "MoF3* → MoF2* + F*", "times": "1/5", "rev-vdW-DF2": [-0.44, 0.35, 9.0, 9.7, 10.1], "r²SCAN+rVV10": [-0.51, 0.34, 9.2, 9.8, 10.2], "optB88-vdW": [-0.47, 0.33, 9.2, 9.8, 10.3], "RPBE": [-0.25, 0.53, 7.1, 8.1, 8.8], "bonds_at_the_saddle": "Mo–F 2.26 Å", "log10_prefactor": 12.8}, {"step": "MoF2* → MoF* + F*", "times": "1/5", "rev-vdW-DF2": [0.3, 0.93, 4.0, 5.7, 6.9], "r²SCAN+rVV10": [0.25, 0.94, 3.9, 5.6, 6.8], "optB88-vdW": [0.3, 0.93, 4.0, 5.7, 7.0], "RPBE": [0.15, 0.79, 5.5, 6.9, 8.0], "bonds_at_the_saddle": "Mo–F 2.29 Å", "log10_prefactor": 13.9}, {"step": "MoF* → Mo* + F*", "times": "1/5", "values": "as above"}, {"step": "MoF4* + F* → MoF5*, with no saddle by assumption", "times": "4/5", "note": "Many starts of MoF5* fell apart as they relaxed on the learned potential PET-MAD, so the simulation lets it split and rejoin with no saddle, beside any path that has one. DFT didn't test that.", "reaction_energy_eV": {"rev-vdW-DF2": 0.63, "r²SCAN+rVV10": 0.6, "optB88-vdW": 0.64, "RPBE": 0.44}}, {"step": "MoF5* → MoF5(g)", "times": "4/5", "rev-vdW-DF2": [4.0, 4.0, -23.3, -16.0, -11.0], "r²SCAN+rVV10": [4.52, 4.52, -28.8, -20.6, -14.8], "optB88-vdW": [4.08, 4.08, -24.1, -16.7, -11.6], "RPBE": [2.62, 2.62, -8.6, -3.9, -0.6], "log10_prefactor": 19.2}, {"step": "Mo* → Mo(s)", "times": "1/5", "values": "as above"}]}, "by_thermodynamics": {"about": "Each reactant's most favourable overall reaction by itself or with the film, whatever its rate, among the calculated solids and this network's gases, by rev-vdW-DF2's free energy at 300 °C.", "MoOF4": "none", "(CH3)2NNH2": {"reaction": "8 Mo(s) + (CH3)2NNH2(g) → 2 Mo2C(s) + 2 Mo2N(s) + 4 H2(g)", "electronic energy, and free energy at 200, 300 and 400 °C with each gas at 1 bar, in eV": {"rev-vdW-DF2": [-3.04, -5.58, -5.91, -6.26], "r²SCAN+rVV10": [-2.55, -5.09, -5.43, -5.77], "optB88-vdW": [-3.06, -5.6, -5.93, -6.28], "RPBE": [-1.41, -3.95, -4.28, -4.63]}, "agreement": "The functionals agree on the sign at 300 °C, where they differ by up to 1.65 eV, or 31% of its mean size."}}, "decomposition_in_the_gas": {"method": "Single points in Gaussian bases in our DFT code, on PBE0-D3(BJ) structures, for the single steps that a search with the learned potential OrbMol-v2 found likeliest. Saddles have transition-state theory's rates, and bonds that break without one a ceiling, from rejoining at every collision. The rates are for 10 Pa of the vapour in 100 Pa of N2, and are forward ones alone, so less is lost where the products rejoin. Surfaces, chains and routes of several steps aren't counted, and can be far faster. Against 5 measured rates of silanes' and aluminium alkyls' eliminations at high pressure, the rates were off by a mean factor of 18.1 in ωB97M-V, 19.8 in PBE0-D3(BJ) and 86.0 in r²SCAN-D4. As free-energy barriers, in ωB97M-V, 8 differences between them of over 0.2 eV (0.68 on average) were 29% off, and 100% had the right sign. So ωB97M-V missed our pass mark (tenfold, with differences under 50% off and 85% right in sign). No transition metal's rate was checked, nor the slowing at low pressure. These rates aren't in the simulation.", "MoOF4": {"fastest_at_400_°C": "MoOF4 → MoOF3 + F", "log10 of a ceiling on the calculated channels' forward rate per second at 200, 300 and 400 °C": {"ωB97M-V": [-27.2, -19.4, -14.2], "PBE0-D3(BJ)": [-27.4, -19.6, -14.3], "r²SCAN-D4": [-32.3, -23.6, -17.5], "ωB97M(2)": [-28.7, -20.7, -15.2], "CCSD(T)": [-27.8, -19.9, -14.6]}}, "(CH3)2NNH2": {"fastest_at_400_°C": "(CH3)2NNH2 → N(CH3)2 + NH2", "log10 of a ceiling on the calculated channels' forward rate per second at 200, 300 and 400 °C": {"ωB97M-V": [-9.6, -4.9, -1.7], "PBE0-D3(BJ)": [-8.5, -4.0, -1.1], "r²SCAN-D4": [-6.3, -2.5, 0.1], "ωB97M(2)": [-10.2, -5.3, -2.0], "CCSD(T)": [-9.4, -4.7, -1.6]}}}}, "simulated_growth": {"about": "Simulated every 25 °C. Growth is the metal's atoms a nm² in the last cycle, and counts from 0.15. It's unlimited, as in chemical vapour deposition, if it's over 30 or if a dose of the precursor by itself still deposits over a quarter as much after 200 to 1,900 s of it, on the shared steps, which lack any traps or routes that this cycle's add. That deposit may then still be changing, by tenfold or more. What one reactant deposits otherwise is named at about that share, and etching is a net loss of the metal. Such rates assume an endless supply of gas. Self-limited growth needn't be saturated, since the cycle may clear the residues that stop a reactant by itself. A window is where growth is self-limited, the metal's share of the deposit is within 9 at.% of the film's, the precursor doesn't go on depositing with its residues, and no foreign solid is named. One is named only if it's favoured at the end of every dose (in unlimited growth, of the precursor's), among the elements and the incomplete set of compounds, nearly all binary, that were calculated. The face also has to hold over one atom a nm² of each of its foreign elements, even if only in whole ligands, so a solid may be favoured within a window too. Of several, the one that gains most for each of its atoms is named, though another may be more stable. Where the cycles swing, and no solid passes that test in all of them, one that passes it in over half of them is named. All four functionals put every checked deposition from a halide, a carbonyl or RuO4 too far uphill, by about half of its enthalpy's mean size, so a lack of growth, or etching, may be false even where they agree.", "doubt": "Up to 400 °C the film is etched as MoF4 in only some functionals (400 °C in RPBE), so that may be their error. Near or below the simulated amounts of O*, DFT's layers rebuild the face or react, so their saturation is unsure, and a real face may go on reacting.", "rev-vdW-DF2": {"outcomes": {"50 to 75 °C": "no growth of Mo", "100 to 650 °C": "no growth of Mo, with solid MoO2 favoured"}, "°C": [100, 150, 200, 250, 300, 350, 400], "Mo in a cycle": [0, 0, 0, 0, 0, 0, 0], "Mo from the precursor alone": [0, 0, 0, 0, 0, 0, 0], "where_the_layer_swings_from_cycle_to_cycle_so_that_the_last_ones'_mean_is_given": "650 °C", "at_400_°C_where_the_cycles_give_no_growth": {"left_on_each_nm2": {"F*": 9.5, "O*": 4.8}}}, "r²SCAN+rVV10": {"outcomes": {"50 °C": "no growth of Mo", "75 to 400 °C": "no growth of Mo, with solid MoF3 favoured", "425 to 650 °C": "no growth of Mo, with solid MoO2 favoured"}, "°C": [100, 150, 200, 250, 300, 350, 400], "Mo in a cycle": [0, 0, 0, 0, 0, 0, 0], "Mo from the precursor alone": [0, 0, 0, 0, 0, 0, 0], "at_400_°C_where_the_cycles_give_no_growth": {"left_on_each_nm2": {"F*": 11, "O*": 4.2}}}, "optB88-vdW": {"outcomes": {"50 to 625 °C": "no growth of Mo, with solid MoO2 favoured", "650 °C": "no growth of Mo, with solid C favoured"}, "°C": [100, 150, 200, 250, 300, 350, 400], "Mo in a cycle": [0, 0, 0, 0, 0, 0, 0], "Mo from the precursor alone": [0, 0, 0, 0, 0, 0, 0], "at_400_°C_where_the_cycles_give_no_growth": {"left_on_each_nm2": {"F*": 11, "O*": 3.6}}}, "RPBE": {"outcomes": {"50 to 250 °C": "no growth of Mo", "275 to 350 °C": "no growth of Mo, with solid MoF3 favoured", "375 °C": "no growth of Mo", "400 to 625 °C": "etching, with solid Mo2C favoured", "650 °C": "etching"}, "°C": [100, 150, 200, 250, 300, 350, 400], "Mo in a cycle": [0, 0, 0, 0, 0, 0, -0.84], "Mo from the precursor alone": [0, 0, 0, 0, 0, 0, 0], "still_changing_in_the_last_cycle": "500 to 525 and 575 °C", "at_375_°C_where_the_cycles_give_no_growth": {"left_on_each_nm2": {"F*": 11, "O*": 2.8}}}, "rev-vdW-DF2, if every adsorbate crowds every other": {"50 °C": "no growth of Mo", "75 to 650 °C": "no growth of Mo, with solid MoO2 favoured"}, "rev-vdW-DF2, if a metal atom can join or leave the film with one halogen, as at a kink": {"50 to 75 °C": "no growth of Mo", "100 to 475 °C": "no growth of Mo, with solid MoO2 favoured", "500 °C": "no growth of Mo, with solid MoC favoured", "525 to 650 °C": "no growth of Mo, with solid C favoured"}}, "one_simulated_cycle": {"about": "Cycle 100 of rev-vdW-DF2's simulation at 400 °C, on each nm². Only the largest amounts are given.", "doses": [{"dose": "MoOF4", "gases_given_off_less_taken_up": {}, "left_after_its_purge": {"F*": 9.5, "O*": 4.8}}, {"dose": "(CH3)2NNH2", "gases_given_off_less_taken_up": {}, "left_after_its_purge": {"F*": 9.5, "O*": 4.8}}]}, "simulated_window_up_to_400_°C": {"rev-vdW-DF2": "none", "r²SCAN+rVV10": "none", "optB88-vdW": "none", "RPBE": "none", "agreement": "No functional has one.", "rev-vdW-DF2, if every adsorbate crowds every other": "none", "rev-vdW-DF2, if a metal atom can join or leave the film with one halogen, as at a kink": "none"}}